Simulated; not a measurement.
{"formula": "CoPt2Sn4", "space_group": "R-3m", "property": "electric field gradients and quadrupole couplings", "method": {"name": "r²SCAN", "program": "dft", "known_error": "These runs use the DFT code's usual PAW data, as the ground state did."}, "notes": ["The gradients are for atoms at rest. Vzz is the tensor's principal value of largest size. A coupling is the size of eQVzz/h, for the isotope's tabulated quadrupole moment Q (Stone, IAEA, INDC(NDS)-0833, 2021). A site's number counts its element's sites in the structure's order.", "Spin–orbit coupling is left out, which can move the gradients at and beside Pt and Sn. In our tests it moved some heavy elements' by next to nothing, and Bi's in Bi₂Se₃ by over half.", "We haven't compared a gradient at Pt with measurement, so the known error doesn't cover it.", "The gradients are those of the magnetic state, whose order, uneven filling of the orbitals or slight distortion can give a site a gradient or an asymmetry that the structure's symmetry forbids. Where it makes a site's atoms differ, the largest is given. An NQR line leaves out the hyperfine field of that order, which would split it.", "The remaining notes are on the crystal's structure and ground state.", "r²SCAN puts the magnetic metals Cr, Fe and Co too low in energy beside many of their compounds, so one that has been made can seem unstable, most of all where that element is among its competing phases.", "r²SCAN can give a metal moments that are too large, or that the real one lacks, and can choose the wrong order."], "caution": "Some of these results are doubtful; see the notes after them.", "values": {"sites": {"Co": {"Vzz_1e21_V_per_m2": 2.99, "asymmetry": 0.79, "isotope": "59Co", "quadrupole_coupling_size_MHz": 30.4, "highest_NQR_line_MHz": 6.07}, "Pt": {"Vzz_1e21_V_per_m2": -7.89, "asymmetry": 0.15, "Vzz_axis": "along c (towards a neighbouring Co)"}, "Sn1": {"Vzz_1e21_V_per_m2": 6.98, "asymmetry": 0.04}, "Sn2": {"Vzz_1e21_V_per_m2": 14.1, "asymmetry": 0.07}}}, "structure": {"cell": {"a": 4.29, "c": 27.047}, "sites": [["Co", "3a", 0, 0, 0], ["Pt", "6c", 0, 0, 0.094], ["Sn", "6c", 0, 0, 0.2012], ["Sn", "6c", 0, 0, 0.3761]], "relaxed_in": "r²SCAN", "starting_structure": "a calculated one from the Alexandria database"}, "ground_state": {"method": "r²SCAN", "program": "dft", "energy_above_hull_meV_per_atom": 57, "magnetic_order": "antiferromagnetic"}, "notes_on_the_results": {"notes": ["By Löwdin's projections in the DFT code, Pt's d orbitals hold 9.03 electrons, and dxy + dx²−y² − (dxz + dyz)/2 − dz² is +0.04, with z along the axis of Vzz. These counts move charge from anions to cations, so they compare only between sites with like neighbours, and to about 0.03 electron. A positive imbalance makes Vzz more positive, but uneven p orbitals, which aren't counted, often outweigh it.", "The gradient at Pt is what is left of large parts that cancel.", "At Co, Sn1 and Sn2, a coarser mesh of k-points may change the gradient by up to a quarter, or by 0.04 × 10²¹ V/m² where it is small.", "The remaining notes are on the crystal's structure and ground state.", "In its magnetic order, a distortion shifts atoms by up to 0.01 Å, which is averaged out in the structure that is given."]}, "run_times": {"this_property": ["r²SCAN single point with electric field gradients (14 atoms, 756 k-points, spin-polarised): 86 s on 16 vCPUs (Intel Xeon).", "r²SCAN single point with electric field gradients on a coarser k-mesh as a check (14 atoms, 360 k-points, spin-polarised): 1.8 min on 16 vCPUs (Intel Xeon).", "r²SCAN single point (14 atoms, 360 k-points, spin-polarised): 67 s on 16 vCPUs (AMD EPYC).", "Together these used 70 vCPU-minutes."]}}